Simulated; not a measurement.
{"material": "I4/mcm Co₂B(110) on P6₃/mmc Co(10-10)", "family": "joints between two conductors", "design": {"substrate": "Co", "film": "Co2B", "fit": 1}, "method": "One abrupt interface between two stoichiometric slabs in vacuum, at 0 K, with the film strained to the substrate. Indices are on the axes of each space group's standard setting. Each crystal was relaxed beforehand in r²SCAN+rVV10 in VASP. The learned potential PET-MAD ranked its faces and endings, and with D3 chose the arrangement, and but for magnetic metals and some other magnets set the film's thinning and inner displacements and each slab's far face, which DFT holds as they are. r²SCAN+rVV10 in our DFT code (PAW, 480 eV, dipole correction) relaxed up to 6 Å on each side of the interface, and the same atoms of each slab alone, for up to three pairs of endings. The values are those of the pair with the highest work of separation less the cost of its two cuts, which is the potential's less what the bare slabs gain in DFT.", "check_against_measurements": {"summary": "The works were compared with published values for 30 pairs. The 6 pairs of solid elements, whose values rest on estimated surface energies, were 0.27 J/m² off (root mean square), but the 24 of a metal on a carbide, nitride or boride, mostly measured as liquid drops and then raised by 28% (the median by which the solid metals' calculated surface energies exceed their liquids' measured surface tensions), were 1.3 J/m² too high on average, and their differences hardly beat predicting none (1.15 against 1.26 J/m²). The work functions of 41 faces, nearly all of elements, were 0.31 eV off, and 0.11 eV too low on average. Works between other compounds, and the distance, are unchecked. About a fifth of the library was added after this comparison: most of its magnets, ordered alloys and semimetals, every crystal of over 24 atoms, and those with Pr, Nd or a noble gas.", "properties": {"work of separation": {"bar": "missed, with an error in a change of 1.18 J/m², against a bar of 0.45 and 1.44 for predicting no change", "least_change_taken_as_resolved": "1.45 J/m²"}, "contact potential": {"bar": "missed, with an error in a change of 0.41 eV, against a bar of 0.30 and 0.82 for predicting no change", "least_change_taken_as_resolved": "0.45 eV"}}}, "warnings": ["Nothing tests how far the two crystals would react in time, or whether this interface could be grown. Other faces, endings or oxygen contents can give very different values."], "caution": "Some of these results are doubtful; see the notes after them.", "substrate": {"formula": "Co", "space_group": "P6_3/mmc", "lattice_lengths_A": [2.466, 2.466, 4.003], "face": "(10-10)", "cells_in_the_ending": 1, "outer_planes_before_relaxing": "Co, Co at 0.7 Å, Co at 2.1 Å, Co at 2.8 Å", "bare_work_function_eV": 4.83}, "film": {"formula": "Co2B", "space_group": "I4/mcm", "lattice_lengths_A": [4.914, 4.914, 4.244], "face": "(110)", "cells_in_the_ending": 1, "outer_planes_before_relaxing": "Co, B₂ at 0.6 Å, Co at 1.1 Å, Co₂ at 2.3 Å", "on_the_relaxed_bare_face": "each element's outermost atom lies at a depth of 0.0 Å for Co and 0.5 Å for B", "note": "The lattice lengths are the unstrained crystal's, and the bare levels the strained film's.", "bare_work_function_eV": 4.41}, "fit": "2 cells of Co₂B(110) on 3 of Co(10-10), with [1-1-1] along [0001], in 29.6 Å² and 84 atoms; the film is strained by +3.3% and −2.8% in the plane and −0.3% along its normal", "values": {"work_of_separation_J_per_m2": 5.11, "shortest_distance_across_A": 2.04, "contact_potential_eV": -0.42}, "standard_errors": {"work_of_separation_J_per_m2": 0.07, "contact_potential_eV": 0.19, "shortest_distance_across_A": 0.12}, "definitions": {"work_of_separation_J_per_m2": "The energy to part the interface into two relaxed slabs, with the film still strained.", "shortest_distance_across_A": "The shortest distance between an atom of the substrate and one of the film.", "contact_potential_eV": "The film's work function less the substrate's, on the bare faces that join.", "standard_errors": "Rough allowances for tied endings, a field in a slab, charge in r²SCAN's bands or a semimetal's gap on the k-mesh. They aren't statistical, and leave out the method's own error."}, "search": ["the learned potential PET-MAD, with D3's dispersion, relaxed 32 placings of 2 pairs of endings, and has a work of separation of 3.66 J/m² for this one", "Co ends, before relaxing and in one cell of its face, in Co, Co at 0.7 Å, Co at 2.1 Å, Co at 2.8 Å", "Co₂B ends, before relaxing and in one cell of its face, in Co, B₂ at 0.6 Å, Co at 1.1 Å, Co₂ at 2.3 Å", "the potential has no spin, and was given Ni in place of Co", "in the search, ferromagnetic Co kept its bulk's structure throughout", "in the search, ferromagnetic Co₂B kept its bulk's structure throughout"], "other_endings": ["in the same DFT with Co₂B ending in Co₂, Co at 1.2 Å, B₂ at 1.7 Å, Co at 2.3 Å, which ranks 0.08 J/m² behind: contact potential −0.04 eV and work of separation 4.97 J/m², with a bare work function of 4.79 eV for Co₂B and Co–Co nearest across (its joined cell's furthest atom, of Co, moved 0.27 Å)", "another pair of endings ties with the first, in this ranking or in the potential's alone, so its values could have come first"], "bonding": "shortest distance across 2.04 Å (B–Co, the film's atom first); contacts within 1.17 times their covalent radii and 0.7 Å of both atoms' shortest: B–Co 27.0 per nm² at 2.04–2.43 Å, Co–Co 33.8 per nm² at 2.27–2.71 Å", "structure": {"cell_A": [[0.0, 4.003, 0.0], [-7.399, 0.0, 0.0], [0.0, 0.0, 40.32]], "symbols": "Co Co Co Co Co Co Co Co Co Co Co Co Co Co Co Co Co Co Co Co Co Co Co Co Co Co Co Co Co Co Co Co Co Co Co Co Co Co Co B B Co Co Co Co B B Co Co Co Co B B Co Co Co Co B B Co Co Co Co B B Co Co Co Co B B Co Co Co Co B B Co Co Co Co B B Co", "substrate_atoms": 36, "positions_from_the_learned_potential_A": [[-3.7, 3.0, 7.3], [-4.93, 1.0, 8.01], [-2.47, 3.0, 9.43], [-3.7, 1.0, 10.15], [-3.7, 3.0, 11.57], [-4.93, 1.0, 12.28], [-2.47, 3.0, 13.7], [-3.7, 1.0, 14.42], [-3.7, 3.0, 15.84], [-4.93, 1.0, 16.55], [-2.47, 3.0, 17.98], [-3.7, 1.0, 18.69], [-1.23, 3.0, 7.3], [-2.47, 1.0, 8.01], [-0.0, 3.0, 9.43], [-1.23, 1.0, 10.15], [-1.23, 3.0, 11.57], [-2.47, 1.0, 12.28], [-0.0, 3.0, 13.7], [-1.23, 1.0, 14.42], [-1.23, 3.0, 15.84], [-2.47, 1.0, 16.55], [-0.0, 3.0, 17.98], [-1.23, 1.0, 18.69], [-6.17, 3.0, 7.3], [-7.4, 1.0, 8.01], [-4.93, 3.0, 9.43], [-6.17, 1.0, 10.15], [-6.17, 3.0, 11.57], [-7.4, 1.0, 12.28], [-4.93, 3.0, 13.7], [-6.17, 1.0, 14.42], [-6.17, 3.0, 15.84], [-7.4, 1.0, 16.55], [-4.93, 3.0, 17.98], [-6.17, 1.0, 18.69], [-1.25, 3.48, 33.02], [-2.5, 1.5, 33.02], [-3.72, 3.49, 31.86], [-3.72, 1.49, 31.29], [-1.87, 2.49, 31.29], [-1.87, 0.49, 30.73], [-3.1, 2.48, 29.56], [-4.35, 0.5, 29.56], [-1.87, 0.49, 28.39], [-1.87, 2.49, 27.83], [-3.72, 1.49, 27.83], [-3.72, 3.49, 27.26], [-1.25, 3.48, 26.09], [-2.5, 1.5, 26.09], [-3.72, 3.49, 24.93], [-3.72, 1.49, 24.36], [-1.87, 2.49, 24.36], [-1.87, 0.49, 23.8], [-3.1, 2.48, 22.63], [-4.35, 0.5, 22.63], [-1.87, 0.49, 21.46], [-1.87, 2.49, 20.9], [-3.72, 1.49, 20.9], [-3.72, 3.49, 20.33], [-4.95, 1.48, 33.02], [-6.2, 3.5, 33.02], [-0.02, 1.49, 31.86], [-0.02, 3.49, 31.29], [-5.57, 0.49, 31.29], [-5.57, 2.49, 30.73], [-6.8, 0.48, 29.56], [-0.65, 2.5, 29.56], [-5.57, 2.49, 28.39], [-5.57, 0.49, 27.83], [-0.02, 3.49, 27.83], [-0.02, 1.49, 27.26], [-4.95, 1.48, 26.09], [-6.2, 3.5, 26.09], [-0.02, 1.49, 24.93], [-0.02, 3.49, 24.36], [-5.57, 0.49, 24.36], [-5.57, 2.49, 23.8], [-6.8, 0.48, 22.63], [-0.65, 2.5, 22.63], [-5.57, 2.49, 21.46], [-5.57, 0.49, 20.9], [-0.02, 3.49, 20.9], [-0.02, 1.49, 20.33]], "relaxed_positions_A": [[-3.7, 3.0, 7.3], [-4.93, 1.0, 8.01], [-2.47, 3.0, 9.43], [-3.7, 1.0, 10.15], [-3.7, 3.0, 11.57], [-4.93, 1.0, 12.28], [-2.37, 3.03, 13.7], [-3.65, 1.03, 14.45], [-3.48, 3.06, 15.86], [-4.82, 1.06, 16.61], [-2.22, 3.13, 18.23], [-3.46, 1.13, 18.73], [-1.23, 3.0, 7.3], [-2.47, 1.0, 8.01], [0.0, 3.0, 9.43], [-1.23, 1.0, 10.15], [-1.23, 3.0, 11.57], [-2.47, 1.0, 12.28], [0.08, 3.03, 13.69], [-1.18, 1.03, 14.44], [-1.1, 3.06, 15.87], [-2.31, 1.07, 16.63], [0.26, 3.07, 17.83], [-1.01, 1.12, 18.76], [-6.17, 3.0, 7.3], [-7.4, 1.0, 8.01], [-4.93, 3.0, 9.43], [-6.17, 1.0, 10.15], [-6.17, 3.0, 11.57], [-7.4, 1.0, 12.28], [-4.82, 3.02, 13.68], [-6.12, 1.03, 14.42], [-5.98, 3.05, 15.75], [-7.24, 1.05, 16.6], [-4.73, 3.08, 17.85], [-5.94, 1.02, 18.92], [-1.49, 3.15, 32.73], [-2.74, 1.17, 32.73], [-3.97, 3.16, 31.57], [-3.97, 1.16, 31.0], [-2.12, 2.16, 31.0], [-2.12, 0.16, 30.44], [-3.34, 2.15, 29.27], [-4.59, 0.17, 29.27], [-2.12, 0.16, 28.1], [-2.12, 2.16, 27.54], [-3.97, 1.16, 27.54], [-3.97, 3.16, 26.97], [-1.49, 3.15, 25.81], [-2.74, 1.17, 25.81], [-3.94, 3.17, 24.63], [-3.93, 1.19, 24.05], [-2.11, 2.17, 24.04], [-2.12, 0.17, 23.41], [-3.32, 2.17, 22.24], [-4.59, 0.13, 22.39], [-2.16, 0.23, 20.98], [-2.2, 2.23, 20.29], [-4.22, 1.13, 20.63], [-4.14, 3.15, 20.05], [-5.19, 1.15, 32.73], [-6.44, 3.17, 32.73], [-0.27, 1.16, 31.57], [-0.27, 3.16, 31.0], [-5.82, 0.16, 31.0], [-5.82, 2.16, 30.44], [-7.04, 0.15, 29.27], [-0.89, 2.17, 29.27], [-5.82, 2.16, 28.1], [-5.82, 0.16, 27.54], [-0.27, 3.16, 27.54], [-0.27, 1.16, 26.97], [-5.19, 1.15, 25.81], [-6.44, 3.17, 25.81], [-0.3, 1.15, 24.65], [-0.32, 3.12, 24.06], [-5.83, 0.16, 24.09], [-5.82, 2.16, 23.58], [-7.08, 0.13, 22.4], [-0.94, 2.14, 22.25], [-5.85, 2.11, 21.31], [-5.86, 0.1, 20.76], [-0.07, 5.1, 20.6], [-0.21, 3.13, 20.05]], "largest_force_eV_per_A": 0.059}, "notes_on_the_results": {"warnings": ["The joined cell has rearranged, moving an atom of Co in Co₂B by 2.0 Å, and another search could end elsewhere."]}, "run_times": ["structure search with the learned potential PET-MAD and D3 (84 atoms): 91 s on 16 vCPUs (AMD EPYC).", "r²SCAN+rVV10 relaxation of a slab in our DFT code, 6 runs (36 to 84 atoms): 30 to 3,711 s each on 16 vCPUs (AMD EPYC, Intel Xeon).", "r²SCAN+rVV10 single point of a slab in our DFT code, 5 runs (36 to 84 atoms): 76 to 936 s each on 16 vCPUs (Intel Xeon)."]}